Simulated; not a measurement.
{"formula": "Cu2Ga2Te3S", "space_group": "C2", "property": "point defect", "of": {"defect": "Mg on Cu's site"}, "method": {"name": "HSE06 supercell at one k-point, with the atoms held where r²SCAN+rVV10 left them after a search in PBEsol, and corrected for its size", "program": "VASP 6.6.1, with our DFT code for the band gap and the permittivities, and pydefect 0.10.1 for the correction", "known_error": "Twenty donors' levels were 0.13 eV from measured ones on average, but the eight deeper than 0.1 eV were 0.3 off and the worst 1.2."}, "notes": ["Charges from +1 to −1 were calculated, in a supercell of 48 atoms whose images lie 10.9 Å apart. There, at one mean-value k-point, away from Γ, VASP relaxed eleven defect structures with PBEsol, and then, with r²SCAN+rVV10, the best at each charge that the defect held. A relaxation stops, often at its first step in the second functional, once it is predicted to gain under 4 meV more in the first or 8 meV in the second, and that gain is counted. One that runs out of steps may have up to 50 meV left. The size correction (after Kumagai and Oba) uses a static permittivity of 12.4 to 13.4 by axis.", "Only the nearest neighbours are listed, so longer bonds may be left out.", "A shallow level's depth isn't the hybrid's own, since the model takes its mass and permittivity from the study in r²SCAN.", "The remaining notes are on the crystal's structure and ground state.", "r²SCAN+rVV10 puts Cu's and Ag's filled d levels too high, so such a compound's gap is typically 0.6 to 1.1 eV too narrow, and can close."], "caution": "Some of these results are doubtful; see the notes after them.", "structure": {"cell": {"a": 12.885, "b": 5.837, "c": 5.816, "beta": 116.17}, "sites": [["Cu", "4c", 0.113, 0, 0.8357], ["Ga", "4c", 0.1194, 0.4545, 0.3866], ["Te", "2a", 0, 0.7312, 0], ["Te", "4c", 0.2495, 0.7221, 0.7656], ["S", "2b", 0, 0.2252, 0.5]], "relaxed_in": "r²SCAN+rVV10", "starting_structure": "a calculated one, made by putting other elements into a structure from the Materials Project or the Crystallography Open Database and relaxing it with the learned potential PET-OMat"}, "values": {"host_band_gap_eV": 1.48, "stable_charges": [1, 0], "transition_levels": [{"charges": "+1/0", "above_valence_band_eV": 1.47, "below_conduction_band_eV": 0.01, "kind": "shallow donor"}]}, "ground_state": {"method": "r²SCAN+rVV10", "program": "our DFT code", "energy_above_hull_meV_per_atom": 29, "magnetic_order": "none"}, "notes_on_the_results": {"notes": ["VASP then ran HSE06 on three of the defect's structures and on the perfect cell, with the atoms held. Those are the states that were stable in r²SCAN or might become so, and the hybrid hasn't tested any other charge. The valence-band top is the perfect cell's highest level, moved by r²SCAN's step from its k-point to the true top, and the gap of 1.5 eV is HSE06's by our DFT code. These values leave out spin–orbit coupling, which narrows the ground state's gap by 0.09 eV.", "As the Fermi level rises through the gap, the defect's charge goes from +1 to 0. (+1/0) is shallow: no deeper state of its electron was found, and a hydrogen-like model with a calculated band mass of 0.13 free-electron masses binds it by roughly 0.011 eV. No negative state was found to be stable in the gap (though the crossing (+1/−1) lies only 0.15 eV inside the conduction band).", "Counting from the valence-band top, the study from r²SCAN+rVV10's energies, in the same gap, has (+1/0) shallow, about 0.011 eV from the conduction-band bottom by a hydrogen-like model.", "At a charge of +1, it has 1 S at 2.42 Å and 3 Te at 2.72 Å, where Cu had 1 S at 2.27 Å and 3 Te at 2.55 to 2.59 Å.", "In HSE06 some of the charge is in a band at a charge of 0, so that state is left out.", "These further numbers aren't settled. A state at a charge of 0 isn't counted, since some of the charge is in a band. If it is counted, then by HSE06's own states, at +1, 0 and −1, (+1/0) lies 0.32 eV inside the conduction band. The energy of so spread an electron depends on the cell. At its one k-point, the perfect crystal's lowest empty level lies 0.58 eV above the conduction-band bottom, and the electron gains up to 0.11 eV by exchange with itself."]}, "run_times": {"this_property": ["Our DFT code, r²SCAN single point, 2 runs (8 atoms): 10 s (48 k-points) and 20 s (200 k-points) on 4 vCPUs (AMD EPYC).", "Our DFT code, r²SCAN single point with band energies, 2 runs (8 atoms): 8 s (5×5×5 k-mesh, bands at 4 k-points) and 17 s (135 k-points, bands at 179 k-points) on 16 vCPUs.", "Our DFT code, r²SCAN single point with band energies (8 atoms, 135 k-points, bands at 5 k-points): 18 s on 4 vCPUs (AMD EPYC).", "Our DFT code, HSE06 single point with band energies (8 atoms, 75 k-points, bands at 2 k-points): 91 s on 16 vCPUs (AMD EPYC).", "Our DFT code, r²SCAN DFPT Γ-point phonons, permittivity and Born charges with their ground state (8 atoms, 135 k-points, 320-point k-mesh for the density and further k-points of its own for the field's response): 5.6 min on 4 vCPUs (AMD EPYC 9R45).", "pydefect, finite-size charge corrections, 15 runs: 2 s each on 4 vCPUs, summing to 30 s.", "Its runs, timed or not, include those on the perfect crystal, and the semilocal search for the defect's structures."]}}